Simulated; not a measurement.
{"compound": "Cd2(C12H27O3SSi)2(S2CNEt2)2", "formula": "C34H74Cd2N2O6S6Si2", "g_per_mol": 1080.3, "ligands_with_charges_guessed_from_their_bond_lengths": {"C12H27O3SSi": "CC(C)(C)O[Si]([S-])(OC(C)(C)C)OC(C)(C)C, bound by 1 S to 2 metal atoms", "S2CNEt2": "CCN(CC)C(=S)[S-], bound by 2 S"}, "crystal": "The start is a measured structure (at 100 K, Kropidłowska et al., 2008, doi:10.1039/b806248j; COD 7004353). As it's used here, it's in P-1 and is made of molecules, with 1 C34H74Cd2N2O6S6Si2 in a primitive cell.", "method": "Plane-wave PAW DFT in VASP 6.6.1, at 520 eV, without spin–orbit coupling. rev-vdW-DF2 relaxed the crystal, with its cell and in its starting symmetry unless a mode at Γ proved clearly unstable, and the free molecule. r²SCAN-D4, r²SCAN+rVV10 and, in all but the dearest crystals, PBE0-D4 are single points on those structures. The compound is taken to stay this crystal and to evaporate whole: melting, other crystal forms, the loss of a ligand and decomposition weren't calculated, so a value doesn't show that it can be sublimed. Each molecule is in a cube that keeps it over 9 Å from its images, with a dipole correction. The crystal's k-mesh is 2×2×2 for its energies, in a primitive cell of 10.6×10.7×12.3 Å, and repeats over at least 10.5 Å for its relaxation. PBE0's exact exchange is cut off at 7 Å in both phases. No other size of molecule was tried in the vapour. Every method shares rev-vdW-DF2's harmonic vibrations. The crystal has no thermal expansion or disorder, which overstates the entropy of sublimation and the pressure. The gas is ideal, with one conformer and any mirror image. Above its melting point the real pressure is the liquid's, which is lower. The vibrations come from finite differences, of 0.007 Å in the gas and 0.007 Å in the crystal, in a cell of 126 atoms at one k-point, with Phonopy and no dipole–dipole correction. Imaginary modes count as real, and none as under 8 cm⁻¹. By our own approximation, each group that can turn has a weak further spring, so that its entropy tends to a free rotor's and doesn't grow without limit.", "known_errors": ["In a check against measurements, rev-vdW-DF2 met our marks for enthalpies and temperatures, but missed our mark for changes between like compounds. They're mostly halides, carbonyls, cyclopentadienyls and β-diketonates, with no amide or alkoxide. Some vibrations, single points and gases' shapes were redone after its first scores.", "On 69 measured crystals the enthalpy's mean error was 13% in rev-vdW-DF2, 13% in r²SCAN-D4, 19% in r²SCAN+rVV10 and 11% in PBE0-D4, with biases of +8%, +3%, +17% and +3%. Part of that is the measurements', as two of one compound differ by 13% on average, in the 39 that have several. In rev-vdW-DF2 the change between 92 like pairs was off by 14 kJ/mol (81% of its mean size), with the right sign in 40 of the 53 changes of 10 kJ/mol or more.", "On 29, the kelvins at which a measured pressure is reached were off by 8%, 12%, 8% and 12%, in that order of methods, and the pressures by a mean 1.0, 1.6, 1.0 and 1.7 powers of ten. For the 16 metal-organics, hypothetical packings included, log10 of the calculated pressure over the measured one averaged +1.2, +1.9, +0.1 and +2.4, and 9 M(acac)3's entropies of sublimation were 12 to 20% too high, which r²SCAN+rVV10's high enthalpies offset.", "Hypothetical packings were off by 24% in 25 enthalpies and 15% in 6 temperatures, in rev-vdW-DF2. The worst temperature, ZrBr4's, was off by -44%.", "A second DFT program, our DFT code, repeated 44 early crystals' static energies on the same structures. It differed by a mean 1.5% in r²SCAN+rVV10, but was always lower in rev-vdW-DF2: by 4 to 7% for compounds with carbon, and by up to 18% for halides.", "In small crystals, 680 eV (six tested) or finer grids (five) moved the static energies by 0.6% at most. Another 3 Å on the least vacuum and the mesh's least repeat (eleven) moved them by up to 0.3%, or 2% in SbI3. A larger cell for the vibrations moved six crystals' entropies by up to 1.6%, and their lowest optical modes by up to 7%, but in 39 whose first cell had forces of over 0.04 eV/Å it moved the entropy by up to 6%, and in 17 of those a low mode by 10 to 58%. ", "For a random 30 early molecules of over 35 atoms, a longer search of the gas's shapes, from another seed, gained at most 0.6 kJ/mol (0.3% of the static energy). "], "spin": {"net_unpaired_electrons": "0", "about": "No other spin of the crystal's own molecule was calculated. The monomer's spin was chosen separately."}, "sublimation": [{"change": "Cd2(C12H27O3SSi)2(S2CNEt2)2, crystal → Cd2(C12H27O3SSi)2(S2CNEt2)2, gas", "static_energy_kJ_per_mol": {"rev-vdW-DF2": 246.2, "r²SCAN-D4": 205.3, "r²SCAN+rVV10": 244.7, "PBE0-D4": 201.8, "range": "44.4 kJ/mol, 20% of their mean size"}, "enthalpy_at_298_K_kJ_per_mol": {"rev-vdW-DF2": 243.7, "r²SCAN-D4": 202.7, "r²SCAN+rVV10": 242.1, "PBE0-D4": 199.3, "range": "44.4 kJ/mol, 20% of their mean size"}, "entropy_at_298_K_and_1_bar_J_per_mol_K": 372, "zero_point_change_kJ_per_mol": -4.7}, {"change": "1/2 Cd2(C12H27O3SSi)2(S2CNEt2)2, crystal → CdC17H37NO3S3Si (the monomer), gas", "static_energy_kJ_per_mol": {"rev-vdW-DF2": 186.4, "r²SCAN-D4": 170.0, "r²SCAN+rVV10": 192.1, "PBE0-D4": 170.7, "range": "22.1 kJ/mol, 12% of their mean size"}, "enthalpy_at_298_K_kJ_per_mol": {"rev-vdW-DF2": 183.7, "r²SCAN-D4": 167.2, "r²SCAN+rVV10": 189.4, "PBE0-D4": 167.9, "range": "22.2 kJ/mol, 13% of their mean size"}, "entropy_at_298_K_and_1_bar_J_per_mol_K": 285, "zero_point_change_kJ_per_mol": -2.3}], "vapour_pressure_over_the_crystal": {"°C": [25, 225, 275, 325], "log10_Pa": {"r²SCAN-D4": [-9.4, 3.1, 5.0, 6.6], "r²SCAN+rVV10": [-13.3, 0.0, 1.8, 3.4], "PBE0-D4": [-9.5, 3.4, 5.3, 6.8]}, "K_at_which_it_is_133_Pa_(1_Torr)": {"rev-vdW-DF2": 544, "r²SCAN-D4": 475, "r²SCAN+rVV10": 557, "PBE0-D4": 468, "range": "89 K, 17% of their mean size"}, "share_of_the_molecules_there": {"Cd2(C12H27O3SSi)2(S2CNEt2)2": {"rev-vdW-DF2": 0.057, "r²SCAN-D4": 0.81, "r²SCAN+rVV10": 0.28, "PBE0-D4": 0.92}, "CdC17H37NO3S3Si (the monomer)": {"rev-vdW-DF2": 0.94, "r²SCAN-D4": 0.19, "r²SCAN+rVV10": 0.72, "PBE0-D4": 0.083}}}, "parts_of_the_first_static_energy_kJ_per_mol": {"parting_the_rigid_molecules_in_rev-vdW-DF2": 266.1, "their_relaxing_in_the_gas_in_rev-vdW-DF2": -19.9, "the_D4_term_of_r²SCAN-D4": 156.4, "the_D4_term_of_PBE0-D4": 244.4}, "in_rev-vdW-DF2": {"mean_bonds_Å": {"measured": {"Cd–S": 2.556}, "relaxed_crystal": {"Cd–S": 2.583}, "gas": {"Cd–S": 2.6}}, "crystal": {"density_g_per_cm3": 1.479, "short_contacts_between_molecules_Å": {"S···H": 2.78, "H···H": 2.09, "C···C": 3.38}, "lowest_optical_modes_at_Γ_cm-1": "31 35 36 39 42 43 47 49 51 54 56 57", "space_group": "P-1", "hall_symbol": "-P 1", "cell_Å_and_degrees": [10.634, 10.688, 12.3, 65.638, 73.144, 78.314], "fractional_sites": "Cd 0.6154 0.8619 0.0172; S 0.7498 0.7094 0.1815; S 0.7402 0.6559 0.9633; S 0.3630 0.8827 0.0375; Si 0.3126 0.8283 0.2318; O 0.3882 0.6794 0.3033; O 0.1543 0.8158 0.2925; O 0.3690 0.9525 0.2459; N 0.8434 0.4729 0.1495; C 0.7847 0.6010 0.1025; C 0.9962 0.4516 0.2797; C 0.7613 0.2885 0.1217; C 0.4953 0.4506 0.3497; C 0.3431 0.5363 0.2071; C 0.2519 0.4902 0.4319; C 0.0147 0.9399 0.1465; C 0.9233 0.8223 0.3727; C 0.0367 0.0374 0.2937; C 0.3145 0.8803 0.4708; C 0.5463 0.9180 0.3435; C 0.3727 0.1200 0.3251; C 0.8666 0.4168 0.2741; C 0.8745 0.3762 0.0858; C 0.3680 0.5396 0.3222; C 0.0332 0.9056 0.2747; C 0.4000 0.9662 0.3483; H 0.0040 0.4101 0.3760; H 0.9995 0.5642 0.2434; H 0.0817 0.4069 0.2271; H 0.7372 0.2272 0.2212; H 0.7882 0.2169 0.0731; H 0.6720 0.3543 0.0963; H 0.5784 0.4865 0.2705; H 0.4858 0.3422 0.3693; H 0.5168 0.4559 0.4301; H 0.2521 0.6006 0.1844; H 0.3314 0.4297 0.2225; H 0.4264 0.5725 0.1276; H 0.2734 0.4870 0.5154; H 0.2352 0.3850 0.4478; H 0.1612 0.5588 0.4156; H 0.0208 0.8448 0.1301; H 0.9165 0.9952 0.1376; H 0.0897 0.0056 0.0750; H 0.9214 0.7266 0.3601; H 0.8265 0.8823 0.3668; H 0.9388 0.7955 0.4648; H 0.0504 0.0129 0.3860; H 0.1163 0.0988 0.2249; H 0.9419 0.1010 0.2854; H 0.2090 0.9147 0.4750; H 0.3404 0.8913 0.5468; H 0.3310 0.7703 0.4844; H 0.5657 0.8075 0.3587; H 0.5766 0.9342 0.4148; H 0.6067 0.9771 0.2533; H 0.4341 0.1804 0.2360; H 0.3958 0.1409 0.3975; H 0.2681 0.1553 0.3241; H 0.8646 0.3041 0.3088; H 0.7827 0.4567 0.3318; H 0.9657 0.3119 0.1081; H 0.8965 0.4365 0.9865"}, "gas": {"Cd2(C12H27O3SSi)2(S2CNEt2)2": {"search": "The learned potential OrbMol-v2 relaxed 40 shaken starts, with any groups turned, and no other isomer tried. DFT relaxed the shape that it has in the crystal's start, and the potential's lowest. They ended within 0.3 kJ/mol.", "ligand_atoms_at_bonding_distance": "Cd has 4 S (×2)", "dipole_D": 0.0, "symmetry_within_0.3_Å": {"symmetry_number": 1}, "lowest_modes_cm-1": "4 5 14 16 20 21 26 28 30 30 32 35", "structure_Å": "Cd -0.130 -1.013 1.373; Cd 0.130 1.013 -1.373; S -1.824 -2.904 2.004; S 0.599 -2.125 3.582; S 1.824 2.904 -2.004; S -0.599 2.125 -3.582; S 1.752 -0.803 -0.367; S -1.752 0.803 0.367; Si 0.946 -2.276 -1.673; Si -0.946 2.276 1.673; O 0.548 -3.681 -0.926; O 1.970 -2.672 -2.891; O -0.465 -1.572 -2.189; O -0.548 3.681 0.926; O -1.970 2.672 2.891; O 0.465 1.572 2.189; N -0.978 -4.197 4.180; N 0.978 4.197 -4.180; C -0.762 -3.168 3.333; C 0.762 3.168 -3.333; C -3.362 -4.645 4.720; C 1.050 -5.409 4.946; C 3.362 4.645 -4.720; C -1.050 5.409 -4.946; C 0.539 -5.551 0.542; C 2.676 -4.302 0.126; C 1.647 -5.693 -1.713; C 4.136 -1.627 -3.147; C 2.980 -2.844 -5.025; C 2.102 -0.622 -4.242; C -1.245 -3.264 -3.788; C -2.523 -2.745 -1.671; C -2.375 -1.035 -3.511; C -0.539 5.551 -0.542; C -2.676 4.302 -0.126; C -1.647 5.693 1.713; C -4.136 1.627 3.147; C -2.102 0.622 4.242; C -2.980 2.844 5.025; C 1.245 3.264 3.788; C 2.523 2.745 1.671; C 2.375 1.035 3.511; C -2.103 -5.124 4.001; C -0.095 -4.470 5.320; C 2.103 5.124 -4.001; C 0.095 4.470 -5.320; C 1.374 -4.805 -0.498; C 2.795 -1.918 -3.823; C -1.658 -2.177 -2.796; C -1.374 4.805 0.498; C -2.795 1.918 3.823; C 1.658 2.177 2.796; H -4.176 -5.374 4.586; H -3.689 -3.680 4.308; H -3.185 -4.526 5.800; H 0.671 -6.370 4.566; H 1.678 -5.612 5.826; H 1.679 -4.949 4.169; H 4.176 5.374 -4.586; H 3.689 3.680 -4.308; H 3.185 4.526 -5.800; H -0.671 6.370 -4.566; H -1.678 5.612 -5.826; H -1.679 4.949 -4.169; H 0.330 -4.898 1.402; H 1.076 -6.446 0.891; H -0.423 -5.862 0.106; H 3.282 -3.751 -0.610; H 3.272 -5.155 0.488; H 2.466 -3.637 0.979; H 0.697 -6.036 -2.153; H 2.230 -6.578 -1.415; H 2.207 -5.137 -2.479; H 4.617 -2.566 -2.834; H 4.811 -1.104 -3.843; H 3.991 -0.993 -2.259; H 3.440 -3.792 -4.708; H 3.630 -2.373 -5.779; H 2.008 -3.067 -5.489; H 1.094 -0.821 -4.635; H 2.019 0.080 -3.398; H 2.688 -0.119 -5.029; H -0.591 -2.849 -4.570; H -2.140 -3.686 -4.272; H -0.710 -4.080 -3.280; H -2.798 -1.946 -0.965; H -1.980 -3.527 -1.121; H -3.449 -3.175 -2.084; H -2.647 -0.244 -2.794; H -3.298 -1.404 -3.984; H -1.732 -0.597 -4.289; H 0.423 5.862 -0.106; H -0.330 4.898 -1.402; H -1.076 6.446 -0.891; H -3.282 3.751 0.610; H -3.272 5.155 -0.488; H -2.466 3.637 -0.979; H -0.697 6.036 2.153; H -2.230 6.578 1.415; H -2.207 5.137 2.479; H -4.617 2.566 2.834; H -3.991 0.993 2.259; H -4.811 1.104 3.843; H -1.094 0.821 4.635; H -2.019 -0.080 3.398; H -2.688 0.119 5.029; H -3.440 3.792 4.708; H -3.630 2.373 5.779; H -2.008 3.067 5.489; H 0.591 2.849 4.570; H 2.140 3.686 4.272; H 0.710 4.080 3.280; H 1.980 3.527 1.121; H 3.449 3.175 2.084; H 2.798 1.946 0.965; H 2.647 0.244 2.794; H 3.298 1.404 3.984; H 1.732 0.597 4.289; H -1.780 -6.105 4.388; H -2.292 -5.230 2.923; H -0.717 -4.909 6.117; H 0.297 -3.512 5.689; H 1.780 6.105 -4.388; H 2.292 5.230 -2.923; H 0.717 4.909 -6.117; H -0.297 3.512 -5.689"}, "CdC17H37NO3S3Si (the monomer)": {"search": "The learned potential OrbMol-v2 relaxed 40 shaken starts, with its groups turned and its ligands swung about the metal. DFT relaxed the shape that it has in the crystal's start, and the potential's lowest. They ended within 0.3 kJ/mol.", "net_unpaired_electrons": 0, "ligand_atoms_at_bonding_distance": "Cd has 1 O and 3 S", "dipole_D": 5.21, "symmetry_within_0.3_Å": {"symmetry_number": 1, "is_chiral": true}, "lowest_modes_cm-1": "10 14 23 36 39 43 49 52 58 61 69 75", "structure_Å": "Cd 0.243 -0.138 1.248; S 0.120 2.196 2.308; S 2.629 0.710 1.596; S -1.166 -2.064 0.793; Si -1.084 -1.476 -1.233; O -0.226 -2.456 -2.232; O -2.552 -1.298 -1.954; O -0.224 -0.033 -1.180; N 2.582 3.192 2.578; C 1.844 2.132 2.199; C 1.790 4.402 4.599; C 4.561 3.694 1.162; C 0.755 -4.442 -3.076; C -1.474 -4.548 -1.919; C -1.278 -3.436 -4.174; C -4.582 -1.708 -0.701; C -3.524 0.580 -0.699; C -4.540 -0.334 -2.809; C -0.405 0.658 -3.532; C 1.822 0.104 -2.478; C 0.548 2.151 -1.747; C 1.970 4.429 3.084; C 4.051 3.186 2.508; C -0.575 -3.727 -2.847; C -3.797 -0.682 -1.520; C 0.439 0.717 -2.260; H 1.351 5.351 4.943; H 2.753 4.265 5.114; H 1.117 3.583 4.889; H 5.661 3.701 1.153; H 4.212 4.718 0.962; H 4.212 3.038 0.351; H 1.263 -4.616 -2.116; H 0.595 -5.412 -3.573; H 1.412 -3.828 -3.711; H -1.684 -5.530 -2.372; H -0.985 -4.707 -0.947; H -2.435 -4.038 -1.751; H -0.621 -2.843 -4.830; H -1.527 -4.376 -4.693; H -2.204 -2.870 -3.998; H -4.758 -2.615 -1.300; H -4.023 -1.985 0.205; H -5.558 -1.295 -0.401; H -2.913 1.294 -1.273; H -2.994 0.333 0.234; H -4.474 1.071 -0.436; H -4.694 -1.240 -3.415; H -5.522 0.108 -2.583; H -3.959 0.387 -3.405; H -0.512 -0.376 -3.890; H -1.408 1.074 -3.356; H 0.083 1.250 -4.323; H 1.730 -0.946 -2.789; H 2.365 0.662 -3.257; H 2.409 0.150 -1.547; H 1.141 2.185 -0.819; H 1.042 2.786 -2.499; H -0.450 2.565 -1.538; H 1.002 4.563 2.581; H 2.626 5.260 2.781; H 4.401 2.161 2.694; H 4.415 3.821 3.331"}}}, "doubts": ["Some of these results are doubtful; see the notes after them."], "notes_on_the_results": {"doubts": ["Free CdC17H37NO3S3Si (the monomer) has 2 modes under 15 cm⁻¹ in size. Unless it's only a group's turning, such a mode swings too far in the harmonic model, and each may overstate the pressure two to four times."]}, "run_times": ["r²SCAN single point on a molecule, to choose its spin, in VASP (126 atoms): 139 s on 32 vCPUs (Intel Xeon).", "rev-vdW-DF2 relaxation of a crystal and its cell in VASP (126 atoms): 382 s on 16 vCPUs (AMD EPYC).", "rev-vdW-DF2 force constants of a crystal by finite differences in VASP, 2 runs (126 atoms): 5,411 to 6,950 s each on 16 vCPUs (Intel Xeon).", "phonons and free energies from the force constants, in Phonopy (126 atoms): 4 s on 4 vCPUs (Intel Xeon).", "single points on a crystal, up to r²SCAN+rVV10, in VASP (126 atoms): 917 s on 16 vCPUs (AMD EPYC).", "single points on a crystal, up to PBE0, in VASP (126 atoms): 4,866 s on 32 vCPUs (Intel Xeon).", "rev-vdW-DF2 single point on a molecule in its crystal's shape, in VASP (126 atoms): 844 s on 32 vCPUs (Intel Xeon).", "a search of a molecule's shapes, with the learned potential OrbMol-v2, 4 runs (63 to 126 atoms): 208 to 486 s each on 8 vCPUs (AMD EPYC, Intel Xeon).", "rev-vdW-DF2 relaxation of a molecule in VASP, 2 runs (126 atoms): 1,587 to 4,819 s each on 32 vCPUs (Intel Xeon).", "rev-vdW-DF2 force constants of a molecule by finite differences in VASP, 27 runs (126 atoms): 2,418 to 6,480 s each on 32 vCPUs (AMD EPYC, Intel Xeon).", "single points on a molecule, up to r²SCAN+rVV10, in VASP (126 atoms): 1,454 s on 32 vCPUs (Intel Xeon).", "single points on a molecule, up to PBE0, in VASP (126 atoms): 4,822 s on 32 vCPUs (Intel Xeon).", "r²SCAN single point on a molecule, to choose its spin, in VASP (63 atoms): 112 s on 16 vCPUs (AMD EPYC).", "rev-vdW-DF2 relaxation of a molecule in VASP, 2 runs (63 atoms): 1,934 to 4,026 s each on 16 vCPUs (Intel Xeon).", "rev-vdW-DF2 force constants of a molecule by finite differences in VASP, 13 runs (63 atoms): 1,974 to 4,362 s each on 16 vCPUs (AMD EPYC, Intel Xeon).", "single points on a molecule, up to r²SCAN+rVV10, in VASP (63 atoms): 750 s on 16 vCPUs (Intel Xeon).", "single points on a molecule, up to PBE0, in VASP (63 atoms): 1,047 s on 16 vCPUs (AMD EPYC)."]}